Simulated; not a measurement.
{"formula": "Fe2O3", "space_group": "R-3c", "property": "band gap and magnetic moments under pressure", "method": {"name": "r²SCAN+U (U = 2.5 eV on Fe), from cells of slightly less and more volume with the shape and atoms relaxed, at 0 K", "program": "dft", "known_error": "In our tests of r²SCAN on nine mostly stiff crystals without moments, the gap's dE/d ln V was on average 1.0 eV from the measured one and its dE/dP 7 meV per GPa, though a soft crystal's error per GPa can be many times that, and those tests say nothing of a magnet's slopes."}, "notes": ["The remaining notes are on the crystal's structure and ground state.", "In our tests on oxides, the gap in r²SCAN with a U missed measured ones by 0.5 eV on average, and was about as often too wide as too narrow.", "r²SCAN+U can choose the wrong magnetic order, or give one to a crystal that really has none."], "caution": "Some of these results are doubtful; see the notes after them.", "structure": {"cell": {"a": 5.048, "c": 13.784}, "sites": [["Fe", "12c", 0, 0, 0.145], ["O", "18e", 0.3055, 0, 0.25]], "relaxed_in": "r²SCAN+U (U = 2.5 eV on Fe)", "starting_structure": "a measured one from the Crystallography Open Database"}, "values": {"gap_slope_with_pressure_meV_per_GPa": -0.1, "gap_slope_with_log_volume_eV": 0.03, "least_direct_gap_slope_with_log_volume_eV": 0.13, "log_moment_slope_with_log_volume": 0.14, "hydrostatic_bulk_modulus_GPa": 215}, "measured": ["The measured bulk modulus is 207 GPa, by X-ray diffraction under pressure, on a single crystal (Schouwink et al., American Mineralogist, 2011).", "Crystals usually soften as they warm, so a modulus that is measured at room temperature tends to lie below the true one at 0 K.", "Measured: bulk modulus 231 GPa (powder, X-ray diffraction under hydrostatic compression below 30 kbar).", "Measured: bulk modulus 225 GPa (hematite, isothermal).", "Measured: bulk modulus 206.6 GPa (adiabatic)."], "ground_state": {"method": "r²SCAN+U", "program": "dft", "energy_above_hull_meV_per_atom": 0, "band_gap_eV": 2.44, "magnetic_order": "antiferromagnetic"}, "notes_on_the_results": {"notes": ["With 2% less and more volume (steps of 0.02 in ln V), and the shape and atoms relaxed, in the same magnetic order, the pressure changes by +4.47 and −4.12 GPa, which is a bulk modulus of 215 GPa. Each 1% of volume changes a by 0.30% and c by 0.41%.", "The r²SCAN+U gap changes by −2 meV when squeezed and by −1 meV when stretched, so dE/d ln V is 0.03 eV and dE/dP is −0.1 meV per GPa. The two sides differ, so that slope is rough.", "The least direct gap changes by −5 meV when squeezed and by +1 meV when stretched, so its dE/d ln V is 0.13 eV and its dE/dP is −0.6 meV per GPa. The two sides differ, so that slope is rough.", "The integral of the spin density's size, which is 1.74 μB per atom, changes by −0.28% when squeezed and by +0.26% when stretched, so d ln m/d ln V is 0.14.", "A slope of under 1 eV in the volume is within the method's error, so even its sign is unsure."]}, "run_times": {"this_property": ["r²SCAN+U relaxation in a fixed cell, 5 runs (10 atoms, 432 k-points, spin-polarised): from 18 s (2 steps) to 34 s (4 steps) on 16 vCPUs (AMD EPYC), summing to 2.0 min.", "r²SCAN+U single point with band energies, 3 runs (10 atoms, 432 k-points, bands at 47 k-points, spin-polarised): 8 to 16 s each on 16 vCPUs (AMD EPYC), summing to 37 s.", "Together these used 43 vCPU-minutes."]}}